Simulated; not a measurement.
{"property": "how strain changes a hop's barrier", "host": "quartz-type GeO2", "formula": "GeO2", "defect": "an interstitial B", "symbol": "B_i", "method": "Plane-wave PAW DFT, in a supercell of 126 sites with one k-point away from Γ, Gaussian smearing of 0.01 eV and no symmetry, at 0 K and without vibrations, dispersion or spin–orbit coupling. The starts are the lowest form and the highest saddle of the lowest path for long-range travel that a search with elastic bands had found in r²SCAN, without strain and with an older build. r²SCAN relaxed the atoms to 0.005 eV/Å without strain, and to 0.01 at each strain of the series. The saddle, to twice those forces, came from a minimum-mode search that tested its curvature and order once but not its ends, and was mostly followed by relaxations across that mode and our own Newton steps along it. HSE06 and PBEsol each moved the atoms again, without strain. Each method has its own lattice and elastic constants, and its cutoff's middle is 570 eV in r²SCAN, 510 eV in HSE06 and 510 eV in PBEsol. Each relaxed cell was searched for lower electronic states. A strained one starts from the unstrained structure and magnetic order, so another form may come lower under strain. Dipoles come from the stress less the perfect supercell's, averaged over the defect's own symmetry. Charged formation energies have Kumagai and Oba's correction, with r²SCAN's static permittivity and its slope in the strain. Their dipoles take the band edge's own slope, in place of the program's estimated offset. A barrier is a plain difference of energies.", "known_error": "This kind missed its check against measurements. The main methods missed five measured migration volumes, all small, by 93% of their mean size on average. Only one was in a host with a gap, germanium, where r²SCAN has the right sign but over twice the size. No saddle's anisotropy was checked. A migration volume can depend on the supercell's size, mostly in oxides and Ge. In r²SCAN a larger supercell changed 13 of 77 migration volumes by over 10% and 0.5 Å³, with a median of 19% among those. Ten of them were among the 32 in oxides, and two among the five in Ge.", "definitions": "Strain and stress are positive in tension. The conventional cell's a lies along x and its b in the plane of x and y, and tensors are listed as xx, yy, zz, yz, xz and xy. The elastic dipole is minus the formation energy's slope in the strain, with the atoms' chemical potentials fixed. The relaxation volume is that energy's slope in the pressure, where 1 Å³ is 6.24 meV/GPa. It's the crystal's change of volume at a fixed number of sites. An atom's listed neighbours are only its nearest, and may leave out bonds that are over about a tenth longer. A charged defect's values depend on where its electrons go, and have the Fermi level tied to the valence band's top unless they name the conduction band. Where a strain splits either edge, dipoles and slopes take its mean. The barrier is the saddle's energy over the lowest form's, which needn't lie beside it, and leaves out the defect's formation. The migration dipole is the saddle's less the mean over the lowest form's orientations, and a positive migration volume means that pressure raises the barrier. Under biaxial strain the crystal is a film on the named plane with a free face, and under uniaxial stress a bar along the named direction with free sides, both by linear elasticity. Slopes are for the printed orientation under each equivalent plane or direction. The series takes at each sign the one that lowers the energy most, as if the defect could turn, and does so for the form and the saddle separately, so it gives the easiest copy of this hop, which needn't be enough for long-range travel. The barrier's slopes hold only while a strain splits the lowest form's orientations by less than kT.", "notes": ["The search for this path had a higher r²SCAN barrier in a larger supercell, so the barrier here, and any rate from it, probably depends on the cell's size.", "In the search its energy depended noticeably on the supercell's size.", "Another form lay within 0.15 eV of the lowest, and could fall below it under strain.", "Another path's top lay within 0.15 eV of this saddle, and could come lower under strain.", "This charge needn't be the stable one at a given Fermi level.", "Without strain, one such path runs only along one line, or any equivalent one, and the search found none as low that spreads further."], "host_crystal": {"space_group": "P3_121", "a_b_c_Å": {"r²SCAN": [4.987, 4.987, 5.675], "HSE06": [5.066, 5.066, 5.698], "PBEsol": [4.989, 4.989, 5.691]}, "volume_per_atom_Å3": {"r²SCAN": 13.58, "HSE06": 14.07, "PBEsol": 13.63}, "bulk_modulus_GPa": {"r²SCAN": 40, "HSE06": 37, "PBEsol": 36}, "elastic_constants_in_r²SCAN_GPa": {"C11": 62, "C12": 24, "C13": 25, "C33": 111, "C44": 34, "C66": 19}, "band_gap_eV": {"r²SCAN": 4.22, "HSE06": 5.51, "PBEsol": 3.38}, "gap_under_pressure_meV_per_GPa": {"r²SCAN": 41.7, "HSE06": 56.0, "PBEsol": 31.1}}, "lowest_form": {"charge": 3, "net_spin_μB": 0, "structure_in_r²SCAN": {"point_group_within_0.1_Å": "1", "in_words": "One B lies between the sites, with 3 O at 1.35 to 1.45 Å. One Ge lies between the sites, with 4 O at 1.70 to 1.92 Å. One Ge lies between the sites, with 3 O at 1.71 to 1.73 Å and 1 O at 1.94 Å. A site of Ge, which in the perfect crystal has 4 neighbours at a mean 1.75 Å, is empty, with 2 O at 1.70 to 1.82 Å and 1 O at 2.25 Å from its middle. A site of Ge, which in the perfect crystal has 4 neighbours at a mean 1.75 Å, is empty, with 3 O at 1.76 to 1.93 Å from its middle. In all, the count of empty sites is 3, and that of guests and atoms off their own sites 4. The host's other largest moves are O by 0.68 Å, O by 0.60 Å, O by 0.46 Å and O by 0.32 Å.", "nearest_atoms_Å": ["B 0.03 -0.07 1.92", "O -0.55 -0.39 0.71", "Ge 0.04 -1.87 -0.08", "Ge -0.13 2.16 -2.15", "O 1.30 -0.39 2.24", "O -0.79 0.62 2.90", "O 1.61 -1.68 -0.75", "O -0.30 -3.07 1.08", "O -0.55 3.00 -0.73", "O 1.54 1.76 -2.05", "O -0.99 0.74 -2.64", "O -0.91 -2.71 -1.52", "O -0.60 3.48 -3.50", "O -0.77 -5.34 2.22"]}, "Bader_charges_and_volumes_in_r²SCAN": "B +2.43 e and 1.7 Å³; Ge +2.53 e and 8.2 Å³; Ge +2.52 e and 8.2 Å³; the perfect host's Ge +2.56 e and 7.6 Å³; the perfect host's O -1.28 e and 16.6 Å³", "elastic_dipole_eV": {"r²SCAN": [-3.1, -2.6, -3.4, -3.5, -2.9, -1.5], "HSE06": [-4.9, -3.0, -6.0, -4.4, -2.7, -1.3], "PBEsol": [-1.8, -1.4, -2.1, -3.2, -2.4, -1.4]}, "relaxation_volume_Å3": {"r²SCAN": -11.7, "HSE06": -18.7, "PBEsol": -7.5}, "relaxation_volume_with_the_Fermi_level_at_the_conduction_band_Å3": {"r²SCAN": 8.3, "HSE06": 8.2, "PBEsol": 7.4}}, "saddle": {"charge": 3, "net_spin_μB": 0, "structure_in_r²SCAN": {"point_group_within_0.1_Å": "1", "in_words": "One B lies between the sites, with 4 O at 1.44 to 1.56 Å. One O has 1 B at 1.56 Å and 2 Ge at 1.88 to 1.90 Å, and lies 0.44 Å from a site of O, which in the perfect crystal has 2 neighbours at a mean 1.75 Å. The host's other largest moves are O by 0.70 Å, O by 0.66 Å, Ge by 0.62 Å and O by 0.53 Å.", "nearest_atoms_Å": ["O 0.51 -0.52 0.27", "B -0.51 0.52 -0.27", "O 0.42 1.49 -0.79", "O -1.56 0.00 -1.27", "O -1.55 0.98 0.76", "Ge 1.91 0.59 -0.31", "Ge 0.83 -1.80 1.64", "Ge 0.88 3.29 -2.63"]}, "Bader_charges_and_volumes_in_r²SCAN": "B +2.42 e and 1.3 Å³; O -1.40 e and 14.0 Å³", "elastic_dipole_eV": {"r²SCAN": [-6.2, -1.9, 1.0, 1.2, -2.1, 0.6], "HSE06": [-6.6, -2.1, -0.1, 0.5, -2.4, 0.7], "PBEsol": [-5.6, -1.6, 1.1, 1.4, -2.0, 0.5]}, "relaxation_volume_Å3": {"r²SCAN": -12.9, "HSE06": -15.1, "PBEsol": -12.4}, "relaxation_volume_with_the_Fermi_level_at_the_conduction_band_Å3": {"r²SCAN": 7.1, "HSE06": 11.8, "PBEsol": 2.6}}, "hop": {"largest_moves_between_its_ends": "Ge by (0.1, 1.0, -0.9) Å", "barrier_eV": {"r²SCAN": 0.68, "HSE06": 0.59, "PBEsol": 0.58}, "migration_dipole_eV": {"r²SCAN": [-3.5, 0.8, 4.2, 1.2, -2.1, 0.6], "HSE06": [-2.8, 1.7, 5.7, 0.5, -2.4, 0.7], "PBEsol": [-4.1, -0.1, 3.1, 1.4, -2.0, 0.5]}, "migration_volume_Å3": {"r²SCAN": -1.7, "HSE06": 2.9, "PBEsol": -5.4}, "slopes_of_the_barrier": {"meV_per_%_of_biaxial_strain": {"(0 0 1)": {"r²SCAN": 47, "HSE06": 36, "PBEsol": 56}}, "meV_per_%_of_strain_under_uniaxial_stress": {"[1 0 0]": {"r²SCAN": 44, "HSE06": 41, "PBEsol": 46}, "[1 1 0]": {"r²SCAN": -5, "HSE06": -6, "PBEsol": 0}, "[0 1 0]": {"r²SCAN": 9, "HSE06": 5, "PBEsol": 11}}}, "classical_rates_with_an_assumed_prefactor_of_1e13_per_s": {"at_400_°C": {"log10_of_hops_per_s": {"r²SCAN": 7.9, "HSE06": 8.6, "PBEsol": 8.7}, "factor_at_1_GPa_of_pressure": {"r²SCAN": 1.2, "HSE06": 0.73, "PBEsol": 1.8}, "range_of_the_methods_in_decades": 0.8}}}, "agreement_of_the_methods": "Each of the defect's volumes and slopes has 3 methods. Of the 8 that aren't close to zero, they differ on the sign of 1 (the migration volume), and their range is a median 44% of the largest size.", "series_in_r²SCAN": {"hydrostatic_pressure": {"volume_change_%": [-1.5, 0.0, 1.5], "pressure_GPa": [0.62, 0.0, -0.58], "lowest_form": {"mean_distance_from_B_to_its_3_nearest_O_Å": [1.389, 1.39, 1.391]}, "saddle": {"mean_distance_from_B_to_its_4_nearest_O_Å": [1.517, 1.518, 1.519]}, "barrier_eV": [0.676, 0.683, 0.689]}, "biaxial_strain_on_(0 0 1)": {"strain_%": [-2.0, -1.0, 0.0, 1.0, 2.0], "stress_GPa": [-1.6, -0.77, 0.0, 0.72, 1.4], "volume_change_per_unit_strain": 1.54, "lowest_form": {"mean_distance_from_B_to_its_3_nearest_O_Å": [1.389, 1.39, 1.39, 1.391, 1.392]}, "saddle": {"mean_distance_from_B_to_its_4_nearest_O_Å": [1.516, 1.517, 1.518, 1.519, 1.52]}, "barrier_eV": [0.583, 0.635, 0.683, 0.728, 0.77]}, "uniaxial_stress_along_[1 0 0]_unless_another_is_named": {"strain_%": [-1.0, 0.0, 1.0], "stress_GPa": [-0.51, 0.0, 0.51], "volume_change_per_unit_strain": 0.52, "lowest_form": {"direction": ["[1 1 0]", null, "[0 1 0]"], "mean_distance_from_B_to_its_3_nearest_O_Å": [1.39, 1.39, 1.391]}, "saddle": {"direction": ["[1 0 0]", null, "[1 1 0]"], "mean_distance_from_B_to_its_4_nearest_O_Å": [1.517, 1.518, 1.518]}, "barrier_eV": [0.657, 0.683, 0.699]}}, "run_times": ["r²SCAN relaxation and search for lower states of the perfect supercell, in the DFT code (126 atoms): 163 s on 8 vCPUs (AMD EPYC).", "r²SCAN relaxation and search for lower states, in the DFT code (127 atoms): 164 s on 8 vCPUs (AMD EPYC 9755).", "r²SCAN relaxations and searches for lower states under strain of the perfect supercell, in the DFT code, 5 runs (126 atoms): 282 to 510 s each on 8 vCPUs (AMD EPYC).", "r²SCAN relaxations and searches for lower states under strain, in the DFT code (127 atoms): 1,327 s on 8 vCPUs (AMD EPYC 9755).", "r²SCAN saddle search and search for lower states, in the DFT code (127 atoms): 684 s on 8 vCPUs (AMD EPYC 9755).", "r²SCAN saddle searches and searches for lower states under strain, in the DFT code (127 atoms): 1,213 s on 8 vCPUs (AMD EPYC 9755).", "HSE06 relaxation and search for lower states of the perfect supercell, in the DFT code (126 atoms): 28 s on one H200.", "HSE06 relaxation and search for lower states, in the DFT code (127 atoms): 26 s on one H100.", "HSE06 saddle search and search for lower states, in the DFT code (127 atoms): 34 s on one H100.", "PBEsol relaxation and search for lower states of the perfect supercell, in the DFT code (126 atoms): 83 s on 8 vCPUs (AMD EPYC).", "PBEsol relaxation and search for lower states, in the DFT code (127 atoms): 151 s on 8 vCPUs (AMD EPYC 9755).", "PBEsol saddle search and search for lower states, in the DFT code (127 atoms): 118 s on 8 vCPUs (AMD EPYC 9755)."]}